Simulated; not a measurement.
{"formula": "RhSbAs", "space_group": "P2_1/c", "property": "band gap", "method": {"name": "HSE06, without phonons or spin–orbit coupling, but for the values that name the coupling", "program": "dft"}, "notes": ["HSE06's band edges were sought on its k-mesh, at points where the ground state's bands lie at or near their edges, and where its own levels pointed to a narrower gap. So a place that symmetry doesn't fix is usually taken from those bands, and is only rough.", "The change that spin–orbit coupling makes to the gap is from HSE06 made self-consistent with it.", "Coordinates of k are in the reciprocal axes of the conventional cell."], "structure": {"cell": {"a": 6.384, "b": 6.352, "c": 6.433, "beta": 114.83}, "sites": [["Rh", "4e", 0.2152, 0.008, 0.2062], ["Sb", "4e", 0.3445, 0.6285, 0.134], ["As", "4e", 0.1524, 0.1368, 0.8252]], "relaxed_in": "r²SCAN", "starting_structure": "a calculated one from the Materials Project"}, "values": {"band_gap_eV": 0.59, "gap_type": "indirect", "valence_top_at": "near k = (0.35, 0, 0.27)", "conduction_bottom_at": "zone-boundary point k = (0.5, 0, 0)", "least_direct_gap_eV": 0.75, "least_direct_gap_at": "zone-boundary point k = (0.5, 0.5, −0.5)", "band_gap_with_spin_orbit_eV": 0.6, "least_direct_gap_with_spin_orbit_eV": 0.69}, "measured": ["Measured: band gap 0.4 eV (ceramic, 300 to 500 K, approximate thermal gap, sintered sample, resistivity vs temperature).", "Measured: band gap 0.4 eV (ceramic, 300 to 500 K, thermal gap, approximate, resistivity vs temperature)."], "ground_state": {"method": "r²SCAN", "program": "dft", "energy_above_hull_meV_per_atom": 0, "band_gap_eV": 0.41, "band_gap_with_spin_orbit_eV": 0.38, "magnetic_order": "none"}, "notes_on_the_results": {"notes": ["At their nearest, the two edges' k-points lie 0.27 Å⁻¹ apart."], "on_the_method": {"known_error": "In our tests on 13 compounds of Ru, Rh or Os without moments, to which it gave under 2.3 eV, HSE06's gap was always wider than the measured one, by 0.35 eV on average."}}, "run_times": {"this_property": ["HSE06 single point with band energies, 2 runs (12 atoms): 17 s (20 k-points, bands at 3 k-points) and 55 s (72 k-points, bands at 10 k-points) on 16 vCPUs (AMD EPYC).", "HSE06+SOC single point with band energies (12 atoms, 20 k-points, bands at 3 k-points): 76 s on 32 vCPUs (AMD EPYC).", "Together these used 60 vCPU-minutes."]}}